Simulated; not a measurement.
{"formula": "VTeSe4", "space_group": "C2/m", "property": "relaxed structure and formation energy", "method": {"name": "r²SCAN+rVV10", "program": "dft", "known_error": "On layered crystals in our tests, it missed measured formation enthalpies by 0.08 eV per atom and volumes by 1.9% on average. Its competing phases and elements may have used any of our builds. Put on one zero, their energies agreed within 0.13 meV per atom in nine of ten, but about one magnetic run in fifty ended in another state."}, "notes": ["A learned potential took the relaxation's first steps, and DFT finished it. No distortion of lower symmetry was looked for, except any that an order of spins or orbitals brings, so the crystal may be unstable against one.", "The values with spin–orbit coupling rest on a further run, with no atom moved and the spins started along c. All the others leave it out.", "The hull is built from a list of measured and predicted phases of these elements, in the same method. Most of those were relaxed by a learned potential and then loosely by DFT, which in a few left the potential's cell as it was.", "In our tests the cohesive energies of 22 transition metals missed by 0.4 eV per atom on average, and a compound carries its elements' errors in proportion.", "The states at the Fermi level are averaged over about 0.1 eV.", "A label such as Se1 counts that element's sites, in the structure's order.", "The formation energy is relative to bcc V, trigonal Te and trigonal Se.", "Our list of phases has no other structure of this formula, so none was compared.", "Without a U, r²SCAN+rVV10 can turn an insulating sulfide or selenide with moments into a metal, as r²SCAN did GaV₄S₈ in our tests, though most such metals had no gap in HSE06 either.", "r²SCAN+rVV10 can give a metal moments that are too large, or that the real one lacks, and can choose the wrong order."], "caution": "Some of these results are doubtful; see the notes after them.", "values": {"formation_energy_eV_per_atom": -0.412, "energy_above_hull_meV_per_atom": 24, "cohesive_energy_eV_per_atom": 3.45, "band_gap_eV": 0.0, "states_at_fermi_level_per_eV_per_atom": 0.18, "unenhanced_sommerfeld_coefficient_mJ_per_K2_per_mol_of_atoms": 0.43, "density_g_per_cm3": 5.63, "volume_Å3_per_atom": 24.32, "magnetic_order": "ferromagnetic", "kind_of_order_is_decided_in_this_method": false, "net_moment_μB_per_formula_unit": 1.1, "formation_energy_with_spin_orbit_eV_per_atom": -0.406, "band_gap_with_spin_orbit_eV": 0.0, "states_at_fermi_level_with_spin_orbit_per_eV_per_atom": 0.19, "dimensions_of_bonding": 2, "is_polar": false, "nearest_neighbours_Å": {"V–Se": 2.55, "Te–Se": 2.73}, "neighbours": {"V": "6 Se (4 at 2.55 and 2 at 2.56 Å) [VSe₆ octahedron]", "Te": "6 Se (2 at 2.73 and 4 at 2.74 Å) [TeSe₆ octahedron, angles 84 to 96°]", "Se1": "1 V at 2.56 Å and 2 Te at 2.74 Å", "Se2": "2 V at 2.55 Å and 1 Te at 2.73 Å"}, "shortest_distances_of_other_pairs_Å": {"V–V": 3.67}, "lowest_mixture_of_other_formulas": [{"formula": "V2Se9", "space_group": "C2/c", "share_of_atoms": 0.601, "formation_energy_eV_per_atom": -0.471, "structure_is_from": "the Materials Project"}, {"formula": "Te2Se", "space_group": "C2", "share_of_atoms": 0.25, "formation_energy_eV_per_atom": -0.019, "structure_is_from": "our own calculations"}, {"formula": "V5Se8", "space_group": "C2/m", "share_of_atoms": 0.149, "formation_energy_eV_per_atom": -0.987, "structure_is_from": "the Materials Project"}], "energy_above_that_mixture_meV_per_atom": 24}, "structure": {"cell": {"a": 13.504, "b": 3.667, "c": 6.671, "beta": 117.94}, "sites": [["V", "2a", 0, 0, 0], ["Te", "2d", 0, 0.5, 0.5], ["Se", "4i", 0.1305, 0, 0.8197], ["Se", "4i", 0.3788, 0, 0.7317]], "relaxed_in": "r²SCAN+rVV10", "before_relaxation": {"source": "a calculated one from the Alexandria database", "space_group": "C2/m", "cell": {"a": 14.451, "b": 3.677, "c": 6.764, "beta": 116.12}, "sites": [["V", "2a", 0, 0, 0], ["Te", "2d", 0, 0.5, 0.5], ["Se", "4i", 0.1198, 0, 0.8159], ["Se", "4i", 0.388, 0, 0.7433]]}}, "notes_on_the_results": {"notes": ["Through its 6 Se, V shares edges with 2 V and 4 Te. Through its 6 Se, Te shares edges with 4 V and 2 Te.", "The strongest bonds, judged by their lengths, form layers, and the shortest contact between those is Se–Se at 3.51 Å.", "The magnetic order is undecided, since the lowest states are too close to rank with confidence.", "Its electrons could fill whole bands, but these overlap the next by at least 0.71 eV."]}, "run_times": {"relaxation_and_ground_state": ["The learned potential PET-OMat, first guess at the structure, which DFT may not use (6 atoms): 15 s on 4 vCPUs (AMD EPYC).", "r²SCAN+rVV10 single point, 2 runs (6 atoms): 10 s (60 k-points, spin-polarised) and 17 s (324 k-points, light settings) on 4 vCPUs (Intel Xeon).", "r²SCAN+rVV10 single point, 22 runs (spin-polarised, light settings): from 5 s (6 atoms, 400 k-points) to 33 s (24 atoms, 144 k-points) on 16 vCPUs, summing to 5.0 min.", "r²SCAN+rVV10 relaxation, 6 runs (spin-polarised): from 14 s (6 atoms, 240 k-points, 8 steps) to 4.1 min (24 atoms, 192 k-points, 5 steps) on 16 vCPUs, summing to 6.7 min.", "r²SCAN+rVV10 single point with band energies (6 atoms, 768 k-points, bands at 433 k-points, spin-polarised): 19 s on 16 vCPUs (AMD EPYC).", "r²SCAN+rVV10 single point with density of states (6 atoms, 135 k-points, 1,080-point k-mesh for the density of states, spin-polarised): 10 s on 16 vCPUs (AMD EPYC).", "r²SCAN+rVV10+SOC single point with density of states (6 atoms, 135 k-points, 1,080-point k-mesh for the density of states): 29 s on 16 vCPUs (AMD EPYC).", "Together these used 3.4 vCPU-hours."]}}